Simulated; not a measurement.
{"series": "Core levels after adsorption of compounds of Zn on hydroxylated α-Al₂O₃(0001), with 15.3 bridging OH per nm²", "what_changes": "the ligands", "about": "These values are gathered from the members' own records, and the series may have further members that aren't given here. A pair of members is compared in the methods that have both. The methods disagree on it if two put it in opposite orders, each by more than any stated margin, and it's otherwise too close to tell if one is within that margin. Signs are counted likewise. A percentage is null where the mean size is within the margin. Agreement between methods doesn't show that they're right.", "quantities": [{"quantity": "Zn 2p3/2 binding energy from the clean face's vacuum level, in eV", "methods_and_checks": ["Plane-wave PAW DFT in VASP 6.6.1, as the difference of total energies with and without a core hole, corrected on a surface for the hole's periodic images. Each functional takes the same structure, which r²SCAN+rVV10 in our DFT code relaxed, mostly from a learned potential's proposal. Each element's binding energies are tied to one measured line, so the functionals' agreement on their size shows little, and it's their changes between members that test them. The runs have a frozen core, and on our test molecules r²SCAN's 2p shifts of Al, Si, P and S were on average 6 to 7% larger than all-electron PySCF's, by up to 0.6 eV, and some metals' were off by as large a share or more. A small shift whose initial- and final-state parts nearly cancel can be off by a larger one. A member with unlike atoms of an element gives the sort that its note names. Unless the quantity names an element, that atom can be of another element from one member to the next, as the one that binds comes first. Outside metals each face has its own zero, its vacuum level, so a change of binding energy between faces includes that of their potentials, and spectra wouldn't show it as it stands. Members can differ in their site and coverage, and their own records have the known errors."], "members": [{"member": "ZnCl2", "note": "2p3/2 of Zn in ZnCl2, bonded to 2 Cl, and to 2 O of the surface; its sort is unchecked against measurements", "r²SCAN": 1026.22, "HSE06": 1026.29, "PBEsol": 1026.11}, {"member": "ZnMe2", "note": "2p3/2 of Zn in ZnMe2, bonded to 2 C, and to O of the surface; its sort is unchecked against measurements", "r²SCAN": 1026.23, "HSE06": 1026.24, "PBEsol": 1026.17}, {"member": "ZnEt2", "note": "2p3/2 of Zn in ZnEt2, bonded to 2 C, and to O of the surface; its sort is unchecked against measurements", "r²SCAN": 1026.01, "HSE06": 1026.02, "PBEsol": 1025.94}], "agreement": {"margin": 0.1, "all methods": {"on_each_member's_sign": {"agree": 3, "disagree": 0}, "on_each_pair's_order": {"agree": 2, "disagree": 0, "too_close_to_tell": 1}}, "HSE06 against r²SCAN": {"on_each_member's_sign": {"agree": 3, "disagree": 0}, "on_each_pair's_order": {"agree": 2, "disagree": 0, "too_close_to_tell": 1}, "mean_difference": 0.03, "mean_absolute_difference_as_percent_of_the_mean_size": 0.0, "mean_absolute_difference_in_changes_between_members_as_percent_of_their_mean_size": 27.3}, "PBEsol against r²SCAN": {"on_each_member's_sign": {"agree": 3, "disagree": 0}, "on_each_pair's_order": {"agree": 2, "disagree": 0, "too_close_to_tell": 1}, "mean_difference": -0.08, "mean_absolute_difference_as_percent_of_the_mean_size": 0.0, "mean_absolute_difference_in_changes_between_members_as_percent_of_their_mean_size": 22.7}}}, {"quantity": "shift of the named atom's line from the free molecule's, in eV", "methods_and_checks": ["Plane-wave PAW DFT in VASP 6.6.1, as the difference of total energies with and without a core hole, corrected on a surface for the hole's periodic images. Each functional takes the same structure, which r²SCAN+rVV10 in our DFT code relaxed, mostly from a learned potential's proposal. Each element's binding energies are tied to one measured line, so the functionals' agreement on their size shows little, and it's their changes between members that test them. The runs have a frozen core, and on our test molecules r²SCAN's 2p shifts of Al, Si, P and S were on average 6 to 7% larger than all-electron PySCF's, by up to 0.6 eV, and some metals' were off by as large a share or more. A small shift whose initial- and final-state parts nearly cancel can be off by a larger one. A member with unlike atoms of an element gives the sort that its note names. Unless the quantity names an element, that atom can be of another element from one member to the next, as the one that binds comes first. Outside metals each face has its own zero, its vacuum level, so a change of binding energy between faces includes that of their potentials, and spectra wouldn't show it as it stands. Members can differ in their site and coverage, and their own records have the known errors."], "members": [{"member": "ZnCl2", "note": "2p3/2 of Zn in ZnCl2, bonded to 2 Cl, and to 2 O of the surface; counted from free ZnCl2's Zn bonded to 2 Cl; its sort is unchecked against measurements", "r²SCAN": -4.52, "HSE06": -4.53, "PBEsol": -4.53}, {"member": "ZnMe2", "note": "2p3/2 of Zn in ZnMe2, bonded to 2 C, and to O of the surface; counted from free ZnMe2's Zn bonded to 2 C; its sort is unchecked against measurements", "r²SCAN": -2.46, "HSE06": -2.45, "PBEsol": -2.48}, {"member": "ZnEt2", "note": "2p3/2 of Zn in ZnEt2, bonded to 2 C, and to O of the surface; counted from free ZnEt2's Zn bonded to 2 C; its sort is unchecked against measurements", "r²SCAN": -2.41, "HSE06": -2.39, "PBEsol": -2.42}], "agreement": {"margin": 0.1, "all methods": {"on_each_member's_sign": {"agree": 3, "disagree": 0}, "on_each_pair's_order": {"agree": 2, "disagree": 0, "too_close_to_tell": 1}}, "HSE06 against r²SCAN": {"on_each_member's_sign": {"agree": 3, "disagree": 0}, "on_each_pair's_order": {"agree": 2, "disagree": 0, "too_close_to_tell": 1}, "mean_difference": 0.00667, "mean_absolute_difference_as_percent_of_the_mean_size": 0.4, "mean_absolute_difference_in_changes_between_members_as_percent_of_their_mean_size": 1.4}, "PBEsol against r²SCAN": {"on_each_member's_sign": {"agree": 3, "disagree": 0}, "on_each_pair's_order": {"agree": 2, "disagree": 0, "too_close_to_tell": 1}, "mean_difference": -0.0133, "mean_absolute_difference_as_percent_of_the_mean_size": 0.4, "mean_absolute_difference_in_changes_between_members_as_percent_of_their_mean_size": 0.5}}}, {"quantity": "shift from the substrate's own line, of a surface atom that the species has changed, in eV", "methods_and_checks": ["Plane-wave PAW DFT in VASP 6.6.1, as the difference of total energies with and without a core hole, corrected on a surface for the hole's periodic images. Each functional takes the same structure, which r²SCAN+rVV10 in our DFT code relaxed, mostly from a learned potential's proposal. Each element's binding energies are tied to one measured line, so the functionals' agreement on their size shows little, and it's their changes between members that test them. The runs have a frozen core, and on our test molecules r²SCAN's 2p shifts of Al, Si, P and S were on average 6 to 7% larger than all-electron PySCF's, by up to 0.6 eV, and some metals' were off by as large a share or more. A small shift whose initial- and final-state parts nearly cancel can be off by a larger one. A member with unlike atoms of an element gives the sort that its note names. Unless the quantity names an element, that atom can be of another element from one member to the next, as the one that binds comes first. Outside metals each face has its own zero, its vacuum level, so a change of binding energy between faces includes that of their potentials, and spectra wouldn't show it as it stands. Members can differ in their site and coverage, and their own records have the known errors."], "members": [{"member": "ZnCl2", "note": "1s of surface O bonded to H and 2 Al, and to Zn of the species; its sort is unchecked against measurements", "r²SCAN": 1.76, "HSE06": 1.78, "PBEsol": 1.64}, {"member": "ZnMe2", "note": "1s of surface O bonded to H and 2 Al, and to Zn of the species; its sort is unchecked against measurements", "r²SCAN": 1.57, "HSE06": 1.59, "PBEsol": 1.46}, {"member": "ZnEt2", "note": "1s of surface O bonded to H and 2 Al, and to Zn of the species; its sort is unchecked against measurements", "r²SCAN": 1.53, "HSE06": 1.56, "PBEsol": 1.42}], "agreement": {"margin": 0.1, "all methods": {"on_each_member's_sign": {"agree": 3, "disagree": 0}, "on_each_pair's_order": {"agree": 2, "disagree": 0, "too_close_to_tell": 1}}, "HSE06 against r²SCAN": {"on_each_member's_sign": {"agree": 3, "disagree": 0}, "on_each_pair's_order": {"agree": 2, "disagree": 0, "too_close_to_tell": 1}, "mean_difference": 0.0233, "mean_absolute_difference_as_percent_of_the_mean_size": 1.4, "mean_absolute_difference_in_changes_between_members_as_percent_of_their_mean_size": 4.3}, "PBEsol against r²SCAN": {"on_each_member's_sign": {"agree": 3, "disagree": 0}, "on_each_pair's_order": {"agree": 2, "disagree": 0, "too_close_to_tell": 1}, "mean_difference": -0.113, "mean_absolute_difference_as_percent_of_the_mean_size": 7.0, "mean_absolute_difference_in_changes_between_members_as_percent_of_their_mean_size": 4.3}}}, {"quantity": "C 1s binding energy from the clean face's vacuum level, in eV", "methods_and_checks": ["Plane-wave PAW DFT in VASP 6.6.1, as the difference of total energies with and without a core hole, corrected on a surface for the hole's periodic images. Each functional takes the same structure, which r²SCAN+rVV10 in our DFT code relaxed, mostly from a learned potential's proposal. Each element's binding energies are tied to one measured line, so the functionals' agreement on their size shows little, and it's their changes between members that test them. The runs have a frozen core, and on our test molecules r²SCAN's 2p shifts of Al, Si, P and S were on average 6 to 7% larger than all-electron PySCF's, by up to 0.6 eV, and some metals' were off by as large a share or more. A small shift whose initial- and final-state parts nearly cancel can be off by a larger one. A member with unlike atoms of an element gives the sort that its note names. Unless the quantity names an element, that atom can be of another element from one member to the next, as the one that binds comes first. Outside metals each face has its own zero, its vacuum level, so a change of binding energy between faces includes that of their potentials, and spectra wouldn't show it as it stands. Members can differ in their site and coverage, and their own records have the known errors."], "members": [{"member": "ZnMe2", "note": "1s of C in ZnMe2, bonded to 3 H and Zn; its sort is unchecked against measurements", "r²SCAN": 287.94, "HSE06": 287.92, "PBEsol": 288.05}, {"member": "ZnEt2", "note": "1s of C in ZnEt2, bonded to 2 H, C and Zn; its sort is unchecked against measurements", "r²SCAN": 287.88, "HSE06": 287.87, "PBEsol": 288.03}], "agreement": {"margin": 0.1, "all methods": {"on_each_member's_sign": {"agree": 2, "disagree": 0}, "on_each_pair's_order": {"agree": 0, "disagree": 0, "too_close_to_tell": 1}}, "HSE06 against r²SCAN": {"on_each_member's_sign": {"agree": 2, "disagree": 0}, "on_each_pair's_order": {"agree": 0, "disagree": 0, "too_close_to_tell": 1}, "mean_difference": -0.015, "mean_absolute_difference_as_percent_of_the_mean_size": 0.0, "mean_absolute_difference_in_changes_between_members_as_percent_of_their_mean_size": null}, "PBEsol against r²SCAN": {"on_each_member's_sign": {"agree": 2, "disagree": 0}, "on_each_pair's_order": {"agree": 0, "disagree": 0, "too_close_to_tell": 1}, "mean_difference": 0.13, "mean_absolute_difference_as_percent_of_the_mean_size": 0.0, "mean_absolute_difference_in_changes_between_members_as_percent_of_their_mean_size": null}}}]}